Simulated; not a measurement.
{"formula": "Pb2SnO4", "space_group": "P4_2/mbc", "property": "band gap", "method": {"name": "HSE06, without phonons or spin–orbit coupling, but for the values that name the coupling", "program": "dft", "known_error": "In our tests on 150 semiconductors to which it gave 1 to 4 eV, HSE06 missed the measured gap by 0.3 eV on average, and was up to about 1 eV too narrow in ionic ones."}, "notes": ["The change that spin–orbit coupling makes to the gap is from HSE06 made self-consistent with it.", "HSE06's band edges weren't searched for again with the coupling, so its gap with that may really be narrower.", "In our tests on 16 gaps under 4 eV, HSE06 with the coupling was 0.2 eV narrower than measured on average, and it can be 1 eV narrower in an ionic crystal."], "caution": "The crystal's structure or ground state is in some doubt; see the notes after the results.", "structure": {"cell": {"a": 8.807, "c": 6.347}, "sites": [["Pb", "8h", 0.1431, 0.1617, 0], ["Sn", "4d", 0, 0.5, 0.25], ["O", "8g", 0.335, 0.835, 0.25], ["O", "8h", 0.0962, 0.6231, 0]], "relaxed_in": "r²SCAN", "starting_structure": "a calculated one from the Materials Project"}, "values": {"band_gap_eV": 3.23, "gap_type": "indirect", "valence_top_at": "M", "conduction_bottom_at": "Γ", "least_direct_gap_eV": 3.31, "least_direct_gap_at": "Γ", "band_gap_with_spin_orbit_eV": 3.09, "least_direct_gap_with_spin_orbit_eV": 3.13}, "ground_state": {"method": "r²SCAN", "program": "dft", "energy_above_hull_meV_per_atom": 0, "band_gap_eV": 2.69, "band_gap_with_spin_orbit_eV": 2.55, "magnetic_order": "none"}, "notes_on_the_results": {"notes": ["The remaining notes are on the crystal's structure and ground state.", "The ground state's band edges weren't searched for again with spin–orbit coupling, so its gap with that may be too wide."]}, "run_times": {"this_property": ["HSE06 single point with band energies (28 atoms, 36 k-points, bands at 5 k-points): 37 s on 16 vCPUs (AMD EPYC).", "HSE06 single point (28 atoms, 8 k-points): 17 s on 16 vCPUs (AMD EPYC).", "HSE06+SOC single point (28 atoms, 8 k-points): 53 s on 32 vCPUs (AMD EPYC).", "Together these used 43 vCPU-minutes."]}}